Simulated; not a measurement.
{"formula": "Ti3W2O12", "space_group": "Pbcn", "property": "electronic permittivity and Born charges", "method": {"name": "HSE06 perturbation theory, with the ions held, on the structure from r²SCAN", "program": "dft", "known_error": "In our tests of HSE06 on 19 crystals without moments, the electronic permittivity was typically 2% from the measured one, and at worst 35% too low."}, "notes": ["The indices and the reflectance, at normal incidence, hold well below the gap and above the vibrations, and the polarisability is by Clausius and Mossotti's relation. A single permittivity is a mean over directions, and the single index and the reflectance follow from the mean electronic permittivity. The principal indices are listed lowest first, and the birefringence is their spread.", "Tensors have x along a and y in the plane of a and b, and a Born tensor is that of the atom at its site's listed position, with a row for each direction of the field. An element's sites are numbered in the structure's order.", "The structure's stability wasn't tested in HSE06.", "The values leave out spin–orbit coupling.", "The remaining notes are on the crystal's structure and ground state.", "The gap in r²SCAN is typically 20 to 30% too narrow, by our tests."], "values": {"electronic_permittivity": 4.16, "refractive_index": 2.04, "principal_refractive_indices": [2.007, 2.052, 2.061], "birefringence": 0.054, "reflectance_below_the_gap": 0.117, "electronic_polarisability_Å3_per_formula_unit": 34.2, "electronic_permittivity_tensor": [[4.03, 0, 0], [0, 4.25, 0], [0, 0, 4.21]], "born_charges_e": [{"site": "Ti1", "mean": 5.46, "tensor": [[3.98, 0, -0.34], [0, 6.26, 0], [-0.18, 0, 6.15]]}, {"site": "Ti2", "mean": 5.43, "tensor": [[5.74, -0.32, -1.15], [0.04, 5.37, -0.74], [-0.1, -1.15, 5.19]]}, {"site": "W", "mean": 9.87, "tensor": [[9.51, 0.15, 0.71], [-0.02, 10.06, 0.26], [0.24, -1.04, 10.04]]}, {"site": "O1", "mean": -2.77, "tensor": [[-5.25, -1.67, -0.94], [-1.79, -1.81, -0.35], [-0.89, -0.34, -1.27]]}, {"site": "O2", "mean": -3.16, "tensor": [[-1.87, -1.16, 1.39], [-1.68, -3.22, 2.74], [2.01, 2.71, -4.39]]}, {"site": "O3", "mean": -2.86, "tensor": [[-1.86, -1.28, -1.06], [-1.68, -3.82, -2.22], [-1.35, -2.14, -2.91]]}, {"site": "O4", "mean": -3.09, "tensor": [[-1.04, -0.56, -0.3], [-0.37, -6.16, -2.18], [-0.18, -2.28, -2.06]]}, {"site": "O5", "mean": -2.97, "tensor": [[-1.19, -0.36, 0.58], [-0.23, -1.86, 1.87], [0.4, 2.0, -5.85]]}, {"site": "O6", "mean": -3.18, "tensor": [[-6.04, 2.09, 2.17], [1.61, -1.68, -0.65], [1.83, -0.81, -1.82]]}]}, "structure": {"cell": {"a": 12.956, "b": 9.249, "c": 9.326}, "sites": [["Ti", "4c", 0, 0.025, 0.25], ["Ti", "8d", 0.1411, 0.3925, 0.615], ["W", "8d", 0.1208, 0.2481, 0.9677], ["O", "8d", 0.0219, 0.3146, 0.5668], ["O", "8d", 0.0676, 0.1383, 0.1222], ["O", "8d", 0.0915, 0.0895, 0.8415], ["O", "8d", 0.1373, 0.4132, 0.0842], ["O", "8d", 0.1628, 0.3559, 0.8034], ["O", "8d", 0.2459, 0.3146, 0.5052]], "relaxed_in": "r²SCAN", "starting_structure": "a calculated one from the Alexandria database"}, "ground_state": {"method": "r²SCAN", "program": "dft", "energy_above_hull_meV_per_atom": 106, "magnetic_order": "none"}, "run_times": {"this_property": ["HSE06 single point (68 atoms, 4 k-points): 48 s on 16 vCPUs (Intel Xeon).", "HSE06 DFPT permittivity and Born charges with their ground state (68 atoms, 4 k-points, further k-points of its own for the field's response): 4.6 min on 32 vCPUs (Intel Xeon).", "Together these used 2.6 vCPU-hours."]}}